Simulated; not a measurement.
{"formula": "C6H8N10O11", "space_group": "P-1", "property": "orbital make-up of the electronic states", "method": {"name": "r²SCAN+rVV10, with Löwdin's projections of the states", "program": "our DFT code", "known_error": "In our tests on 61 crystals, our DFT code and VASP agreed within 0.05 eV on a centre and 1 point on a share nine times in ten, but another choice of orbitals often changes a share by 10 to 60% of itself, and typically moves a centre by 0.1 eV, or by 0.3 for an early metal's d and 0.7 for a metal's p."}, "notes": ["Our DFT code projects the states on free atoms' orbitals, made orthogonal by Löwdin's method, and our own script averages over energy, so counts and shares are approximate.", "A shell's centre is the mean energy of the middle 80% of its filled states, over all its element's atoms, and its marks are the means around their 10% and 90% points. Its count includes its share of the bonds, so a formally empty shell has one too.", "Energies are from the valence-band top, and states are counted down to −12 eV. A shell may have gaps between its marks, so its centre is a mean and needn't be a level. Weight in a distant band can pull a mark far out, and the centre too.", "The shares of the highest filled and the lowest empty state are means over any states that are degenerate with them. Those within 0.3 eV can differ, since a flatter band nearby can outweigh that state.", "The rest of the states lies in shells that aren't named, such as most elements' outer s, or in no orbital, as between the atoms.", "The remaining notes are on the crystal's structure and ground state.", "In a crystal of molecules, the gap in r²SCAN+rVV10 was typically 35 to 45% narrower than by G₀W₀ in our tests."], "caution": "Some of these results are doubtful; see the notes after them.", "values": {"filled_shells": {"C 2p": {"electrons_per_atom": 2.3, "centre_eV": -5.57, "lower_mark_eV": -10.6, "upper_mark_eV": -0.4}, "H 1s": {"electrons_per_atom": 0.4, "centre_eV": -7.45, "lower_mark_eV": -8.6, "upper_mark_eV": -6.4}, "O 2p": {"electrons_per_atom": 4.3, "centre_eV": -3.61, "lower_mark_eV": -8.3, "upper_mark_eV": -0.6}, "N 2p": {"electrons_per_atom": 2.9, "centre_eV": -5.95, "lower_mark_eV": -8.8, "upper_mark_eV": -2.0}}, "shares_within_0.3_eV_of_the_valence_band_top_percent": {"O 2p": 55, "C 2p": 36, "N 2p": 7, "the rest": 2}, "shares_within_0.3_eV_of_the_conduction_band_bottom_percent": {"O 2p": 57, "N 2p": 39, "H 1s": 1, "the rest": 3}, "shares_of_the_highest_filled_state_percent": {"C 2p": 48, "O 2p": 43, "N 2p": 7, "the rest": 3}, "shares_of_the_lowest_empty_state_percent": {"O 2p": 56, "N 2p": 39, "H 1s": 1, "the rest": 3}}, "structure": {"cell": {"a": 7.512, "b": 9.236, "c": 10.416, "alpha": 93.31, "beta": 105.45, "gamma": 100.14}, "sites": [["C", "2i", 0.0803, 0.2481, 0.4024], ["C", "2i", 0.1417, 0.9706, 0.6878], ["C", "2i", 0.2139, 0.1022, 0.9291], ["C", "2i", 0.245, 0.0782, 0.7984], ["C", "2i", 0.2427, 0.3541, 0.4013], ["C", "2i", 0.3606, 0.357, 0.3107], ["H", "2i", 0.1434, 0.4863, 0.8855], ["H", "2i", 0.1243, 0.659, 0.936], ["H", "2i", 0.1459, 0.8092, 0.38], ["H", "2i", 0.2667, 0.7215, 0.2991], ["H", "2i", 0.3098, 0.5876, 0.012], ["H", "2i", 0.2714, 0.9009, 0.2858], ["H", "2i", 0.2902, 0.6349, 0.8581], ["H", "2i", 0.3784, 0.8458, 0.4339], ["O", "2i", 0.0038, 0.1342, 0.3066], ["O", "2i", 0.0706, 0.2848, 0.8504], ["O", "2i", 0.0776, 0.2372, 0.0541], ["O", "2i", 0.1434, 0.4114, 0.5681], ["O", "2i", 0.2312, 0.5379, 0.2138], ["O", "2i", 0.228, 0.0117, 0.1316], ["O", "2i", 0.323, 0.8976, 0.9808], ["O", "2i", 0.3481, 0.1144, 0.6287], ["O", "2i", 0.4097, 0.7499, 0.7439], ["O", "2i", 0.4526, 0.4684, 0.1413], ["O", "2i", 0.4461, 0.157, 0.3969], ["N", "2i", 0.0211, 0.2822, 0.5047], ["N", "2i", 0.1184, 0.2117, 0.9484], ["N", "2i", 0.204, 0.9929, 0.5844], ["N", "2i", 0.2154, 0.5928, 0.9215], ["N", "2i", 0.2563, 0.0002, 0.0197], ["N", "2i", 0.266, 0.8205, 0.3496], ["N", "2i", 0.2772, 0.4535, 0.5039], ["N", "2i", 0.3527, 0.4579, 0.2192], ["N", "2i", 0.3724, 0.1649, 0.7593], ["N", "2i", 0.4728, 0.2523, 0.319]], "relaxed_in": "r²SCAN+rVV10", "starting_structure": "a measured one from the Crystallography Open Database"}, "ground_state": {"method": "r²SCAN+rVV10", "program": "our DFT code", "energy_above_hull_meV_per_atom": 648, "magnetic_order": "none"}, "notes_on_the_results": {"notes": ["What a shell has below the lowest energy that is counted, as in the 2s bands of N, O and F, is left out, so its count can be short. That limit may run through a band here, so the marks and centres of C 2p may depend on it."]}, "run_times": {"this_property": ["Our DFT code, r²SCAN+rVV10 single point with density of states (70 atoms, 36 k-points, 288-point k-mesh for the density of states): 5.1 min on 16 vCPUs (Intel Xeon)."]}}